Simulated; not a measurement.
{"material": "amorphous Nd₀.₇Ca₀.₃O₁.₃₅ on GaN", "family": "amorphous insulators on GaN and silicon carbide", "design": {"channel": "GaN", "host": "Nd", "guest": "Ca", "share": 0.3, "nitrogen": 0}, "what": "one periodic stack of amorphous Nd₀.₇Ca₀.₃O₁.₃₅ and GaN(0001), with two interfaces", "formula": "Ca13Ga120Nd30H18N120O67", "method": "Quenched from the melt with the learned potential PET-MAD, and partly relaxed in r²SCAN (our DFT code) with the channel's inner planes held. The barriers use this stack's line-up, HSE06 edges for the channel, and dielectric-dependent PBE0 edges for the vibrating glass. The channel is two mirrored halves, whose backs are capped with hydrogen and face each other across a gap.", "check_against_measurements": {"summary": "Barriers for holes were compared with 18 photoemission values from three groups, mostly of simple oxides on GaN. A change of insulator within one group's values was 0.63 eV off, against 1.03 eV for predicting no change, but among the metal oxides alone it was hardly better than predicting no change. Barriers for electrons failed the same check (1.6 eV off, no better than no change), and oxynitrides, the interface's own dipole and the other properties are unchecked.", "properties": {"barrier for holes": {"bar": "missed, with an error in a change of 0.63 eV, where 0.5 was allowed and predicting no change gives 1.03", "least_change_taken_as_resolved": "0.65 eV"}}, "failed": {"barrier for electrons": "an error in a change of 1.63 eV, against a bar of 0.50 and 1.60 for predicting no change"}}, "known_limit": "Against 12 measured cases on GaN and SiC, ten of this method's conduction edges were within about 0.8 eV, as often high as low. MgO's was about 3 eV too low, and that of an oxide of Al and Ti 1.5 eV too high. So a change in the barrier for electrons between insulators was no better than predicting none. Where our DFT code holds a lanthanide's 4f shell in the core, it uses pslibrary's PAW files with an added f projector. That projector was set by agreement with VASP, so a repeat in VASP isn't wholly independent.", "caveats": ["The learned potential treated Nd as La. DFT has Nd with its 4f shell in the core, so the edges leave out any 4f levels.", "By our own rule, a cell is partly crystallised if its cations' strongest Bragg peak is over half a perfect crystal's. Glassy ones have 0.15 to 0.4 of it, and some lie between.", "The hybrid's gaps of these glasses can miss those of real films by about 2 eV either way. Silica's is 9.9 eV against a measured 8.9 (Afanas'ev and Stesmans, 2000), and MgO's barriers on GaN are 2.3 eV for holes and 0.1 for electrons, against a measured 1.2 and 2.8 (Supardan and colleagues, 2019)."], "quench_ps": 14.1, "partly_crystallised": false, "strongest_bragg_peak_of_the_cations": 0.321, "barriers_ev": {"electrons": 1.601, "holes": 0.208}, "r2scan_gap_at_one_k_point_ev": 1.904, "largest_force_left_ev_angstrom": 0.247, "structure_from_learned_potential": {"lattice_angstrom": [[9.567, 5.524, 0.0], [-9.567, 5.524, 0.0], [0.0, 0.0, 49.227]], "sites_fractional": [["Ga", 0.0011, 0.5004, 0.5724], ["Ga", 0.1696, 0.847, 0.5715], ["Ga", 0.9953, 0.9988, 0.5709], ["Ga", 0.1688, 0.3294, 0.5703], ["Ga", 0.3365, 0.6703, 0.5718], ["Ga", 0.3419, 0.1713, 0.5709], ["Ga", 0.5039, 0.5018, 0.5624], ["Ga", 0.663, 0.828, 0.5707], ["Ga", 0.5035, 0.9986, 0.5689], ["Ga", 0.674, 0.3366, 0.5715], ["Ga", 0.838, 0.6665, 0.5717], ["Ga", 0.8306, 0.1656, 0.5604], ["N", 0.168, 0.6715, 0.5593], ["N", 0.3392, 0.0051, 0.5568], ["N", 0.1685, 0.1631, 0.5576], ["N", 0.3337, 0.5005, 0.5575], ["N", 0.5001, 0.8297, 0.5563], ["N", 0.5067, 0.3358, 0.5566], ["N", 0.6722, 0.6672, 0.5562], ["N", 0.8289, 0.9963, 0.5565], ["N", 0.6663, 0.1697, 0.5552], ["N", 0.8382, 0.5014, 0.5573], ["N", 0.9988, 0.8356, 0.5573], ["N", 0.0025, 0.3338, 0.5572], ["Ga", 0.1668, 0.6681, 0.5186], ["Ga", 0.3333, 0.0, 0.5174], ["Ga", 0.1669, 0.1654, 0.5178], ["Ga", 0.3319, 0.5008, 0.5167], ["Ga", 0.4997, 0.8324, 0.5172], ["Ga", 0.5007, 0.3314, 0.5165], ["Ga", 0.6698, 0.6685, 0.5164], ["Ga", 0.8331, 0.9969, 0.5162], ["Ga", 0.664, 0.1671, 0.5158], ["Ga", 0.8342, 0.5005, 0.5179], ["Ga", 0.0001, 0.8332, 0.5177], ["Ga", 0.0026, 0.3365, 0.5165], ["N", 0.0, 0.5, 0.5042], ["N", 0.1667, 0.8333, 0.5042], ["N", 0.0, 0.0, 0.5042], ["N", 0.1667, 0.3333, 0.5042], ["N", 0.3333, 0.6667, 0.5042], ["N", 0.3333, 0.1667, 0.5042], ["N", 0.5, 0.5, 0.5042], ["N", 0.6667, 0.8333, 0.5042], ["N", 0.5, 0.0, 0.5042], ["N", 0.6667, 0.3333, 0.5042], ["N", 0.8333, 0.6667, 0.5042], ["N", 0.8333, 0.1667, 0.5042], ["Ga", 0.0, 0.5, 0.4644], ["Ga", 0.1667, 0.8333, 0.4644], ["Ga", 0.0, 0.0, 0.4644], ["Ga", 0.1667, 0.3333, 0.4644], ["Ga", 0.3333, 0.6667, 0.4644], ["Ga", 0.3333, 0.1667, 0.4644], ["Ga", 0.5, 0.5, 0.4644], ["Ga", 0.6667, 0.8333, 0.4644], ["Ga", 0.5, 0.0, 0.4644], ["Ga", 0.6667, 0.3333, 0.4644], ["Ga", 0.8333, 0.6667, 0.4644], ["Ga", 0.8333, 0.1667, 0.4644], ["N", 0.1667, 0.6667, 0.4514], ["N", 0.3333, 1.0, 0.4514], ["N", 0.1667, 0.1667, 0.4514], ["N", 0.3333, 0.5, 0.4514], ["N", 0.5, 0.8333, 0.4514], ["N", 0.5, 0.3333, 0.4514], ["N", 0.6667, 0.6667, 0.4514], ["N", 0.8333, 1.0, 0.4514], ["N", 0.6667, 0.1667, 0.4514], ["N", 0.8333, 0.5, 0.4514], ["N", 0.0, 0.8333, 0.4514], ["N", 1.0, 0.3333, 0.4514], ["Ga", 0.1667, 0.6667, 0.4117], ["Ga", 0.3333, 1.0, 0.4117], ["Ga", 0.1667, 0.1667, 0.4117], ["Ga", 0.3333, 0.5, 0.4117], ["Ga", 0.5, 0.8333, 0.4117], ["Ga", 0.5, 0.3333, 0.4117], ["Ga", 0.6667, 0.6667, 0.4117], ["Ga", 0.8333, 1.0, 0.4117], ["Ga", 0.6667, 0.1667, 0.4117], ["Ga", 0.8333, 0.5, 0.4117], ["Ga", 0.0, 0.8333, 0.4117], ["Ga", 1.0, 0.3333, 0.4117], ["N", 0.0, 0.5, 0.3987], ["N", 0.1667, 0.8333, 0.3987], ["N", 0.0, 0.0, 0.3987], ["N", 0.1667, 0.3333, 0.3987], ["N", 0.3333, 0.6667, 0.3987], ["N", 0.3333, 0.1667, 0.3987], ["N", 0.5, 0.5, 0.3987], ["N", 0.6667, 0.8333, 0.3987], ["N", 0.5, 0.0, 0.3987], ["N", 0.6667, 0.3333, 0.3987], ["N", 0.8333, 0.6667, 0.3987], ["N", 0.8333, 0.1667, 0.3987], ["Ga", 0.0, 0.5, 0.3589], ["Ga", 0.1667, 0.8333, 0.3589], ["Ga", 0.0, 0.0, 0.3589], ["Ga", 0.1667, 0.3333, 0.3589], ["Ga", 0.3333, 0.6667, 0.3589], ["Ga", 0.3333, 0.1667, 0.3589], ["Ga", 0.5, 0.5, 0.3589], ["Ga", 0.6667, 0.8333, 0.3589], ["Ga", 0.5, 0.0, 0.3589], ["Ga", 0.6667, 0.3333, 0.3589], ["Ga", 0.8333, 0.6667, 0.3589], ["Ga", 0.8333, 0.1667, 0.3589], ["N", 0.1667, 0.6667, 0.3459], ["N", 0.3333, 1.0, 0.3459], ["N", 0.1667, 0.1667, 0.3459], ["N", 0.3333, 0.5, 0.3459], ["N", 0.5, 0.8333, 0.3459], ["N", 0.5, 0.3333, 0.3459], ["N", 0.6667, 0.6667, 0.3459], ["N", 0.8333, 1.0, 0.3459], ["N", 0.6667, 0.1667, 0.3459], ["N", 0.8333, 0.5, 0.3459], ["N", 0.0, 0.8333, 0.3459], ["N", 1.0, 0.3333, 0.3459], ["H", 0.3333, 1.0, 0.3252], ["H", 0.1667, 0.1667, 0.3252], ["H", 0.3333, 0.5, 0.3252], ["H", 0.5, 0.8333, 0.3252], ["H", 0.6667, 0.6667, 0.3252], ["H", 0.6667, 0.1667, 0.3252], ["H", 0.8333, 0.5, 0.3252], ["H", 0.0, 0.8333, 0.3252], ["H", 1.0, 0.3333, 0.3252], ["Ga", 0.0032, 0.4981, 0.0106], ["Ga", 0.1701, 0.8286, 0.0003], ["Ga", 0.0004, 0.9973, 0.9996], ["Ga", 0.1676, 0.3265, 0.9999], ["Ga", 0.3312, 0.658, 0.9998], ["Ga", 0.3299, 0.1593, 0.9974], ["Ga", 0.5021, 0.4972, 0.9991], ["Ga", 0.6693, 0.8353, 0.9967], ["Ga", 0.5003, 0.9988, 0.0088], ["Ga", 0.6649, 0.3313, 0.0004], ["Ga", 0.8406, 0.6667, 0.9979], ["Ga", 0.8351, 0.1717, 0.998], ["N", 0.1707, 0.6647, 0.0148], ["N", 0.3328, 0.9977, 0.014], ["N", 0.1678, 0.1611, 0.013], ["N", 0.3342, 0.4948, 0.0131], ["N", 0.5, 0.8295, 0.0124], ["N", 0.4969, 0.3273, 0.0125], ["N", 0.6719, 0.6685, 0.0111], ["N", 0.8329, 0.0026, 0.0115], ["N", 0.6688, 0.1664, 0.0135], ["N", 0.8341, 0.4983, 0.0136], ["N", 0.0034, 0.831, 0.0127], ["N", 0.0019, 0.3297, 0.0142], ["Ga", 0.17, 0.6695, 0.0544], ["Ga", 0.3312, 0.0008, 0.0538], ["Ga", 0.1671, 0.1655, 0.0524], ["Ga", 0.3336, 0.4986, 0.0525], ["Ga", 0.5007, 0.8305, 0.0533], ["Ga", 0.4982, 0.3322, 0.0522], ["Ga", 0.6674, 0.6671, 0.0516], ["Ga", 0.8331, 0.9999, 0.0517], ["Ga", 0.6695, 0.169, 0.0537], ["Ga", 0.8308, 0.5007, 0.0539], ["Ga", 0.9998, 0.833, 0.0523], ["Ga", 0.0005, 0.3297, 0.0541], ["N", 0.0, 0.5, 0.0658], ["N", 0.1667, 0.8333, 0.0658], ["N", 0.0, 0.0, 0.0658], ["N", 0.1667, 0.3333, 0.0658], ["N", 0.3333, 0.6667, 0.0658], ["N", 0.3333, 0.1667, 0.0658], ["N", 0.5, 0.5, 0.0658], ["N", 0.6667, 0.8333, 0.0658], ["N", 0.5, 0.0, 0.0658], ["N", 0.6667, 0.3333, 0.0658], ["N", 0.8333, 0.6667, 0.0658], ["N", 0.8333, 0.1667, 0.0658], ["Ga", 0.0, 0.5, 0.1055], ["Ga", 0.1667, 0.8333, 0.1055], ["Ga", 0.0, 0.0, 0.1055], ["Ga", 0.1667, 0.3333, 0.1055], ["Ga", 0.3333, 0.6667, 0.1055], ["Ga", 0.3333, 0.1667, 0.1055], ["Ga", 0.5, 0.5, 0.1055], ["Ga", 0.6667, 0.8333, 0.1055], ["Ga", 0.5, 0.0, 0.1055], ["Ga", 0.6667, 0.3333, 0.1055], ["Ga", 0.8333, 0.6667, 0.1055], ["Ga", 0.8333, 0.1667, 0.1055], ["N", 0.1667, 0.6667, 0.1185], ["N", 0.3333, 1.0, 0.1185], ["N", 0.1667, 0.1667, 0.1185], ["N", 0.3333, 0.5, 0.1185], ["N", 0.5, 0.8333, 0.1185], ["N", 0.5, 0.3333, 0.1185], ["N", 0.6667, 0.6667, 0.1185], ["N", 0.8333, 1.0, 0.1185], ["N", 0.6667, 0.1667, 0.1185], ["N", 0.8333, 0.5, 0.1185], ["N", 0.0, 0.8333, 0.1185], ["N", 1.0, 0.3333, 0.1185], ["Ga", 0.1667, 0.6667, 0.1583], ["Ga", 0.3333, 1.0, 0.1583], ["Ga", 0.1667, 0.1667, 0.1583], ["Ga", 0.3333, 0.5, 0.1583], ["Ga", 0.5, 0.8333, 0.1583], ["Ga", 0.5, 0.3333, 0.1583], ["Ga", 0.6667, 0.6667, 0.1583], ["Ga", 0.8333, 1.0, 0.1583], ["Ga", 0.6667, 0.1667, 0.1583], ["Ga", 0.8333, 0.5, 0.1583], ["Ga", 0.0, 0.8333, 0.1583], ["Ga", 1.0, 0.3333, 0.1583], ["N", 0.0, 0.5, 0.1713], ["N", 0.1667, 0.8333, 0.1713], ["N", 0.0, 0.0, 0.1713], ["N", 0.1667, 0.3333, 0.1713], ["N", 0.3333, 0.6667, 0.1713], ["N", 0.3333, 0.1667, 0.1713], ["N", 0.5, 0.5, 0.1713], ["N", 0.6667, 0.8333, 0.1713], ["N", 0.5, 0.0, 0.1713], ["N", 0.6667, 0.3333, 0.1713], ["N", 0.8333, 0.6667, 0.1713], ["N", 0.8333, 0.1667, 0.1713], ["Ga", 0.0, 0.5, 0.211], ["Ga", 0.1667, 0.8333, 0.211], ["Ga", 0.0, 0.0, 0.211], ["Ga", 0.1667, 0.3333, 0.211], ["Ga", 0.3333, 0.6667, 0.211], ["Ga", 0.3333, 0.1667, 0.211], ["Ga", 0.5, 0.5, 0.211], ["Ga", 0.6667, 0.8333, 0.211], ["Ga", 0.5, 0.0, 0.211], ["Ga", 0.6667, 0.3333, 0.211], ["Ga", 0.8333, 0.6667, 0.211], ["Ga", 0.8333, 0.1667, 0.211], ["N", 0.1667, 0.6667, 0.224], ["N", 0.3333, 1.0, 0.224], ["N", 0.1667, 0.1667, 0.224], ["N", 0.3333, 0.5, 0.224], ["N", 0.5, 0.8333, 0.224], ["N", 0.5, 0.3333, 0.224], ["N", 0.6667, 0.6667, 0.224], ["N", 0.8333, 1.0, 0.224], ["N", 0.6667, 0.1667, 0.224], ["N", 0.8333, 0.5, 0.224], ["N", 0.0, 0.8333, 0.224], ["N", 1.0, 0.3333, 0.224], ["H", 0.3333, 1.0, 0.2448], ["H", 0.1667, 0.1667, 0.2448], ["H", 0.3333, 0.5, 0.2448], ["H", 0.5, 0.8333, 0.2448], ["H", 0.6667, 0.6667, 0.2448], ["H", 0.6667, 0.1667, 0.2448], ["H", 0.8333, 0.5, 0.2448], ["H", 0.0, 0.8333, 0.2448], ["H", 1.0, 0.3333, 0.2448], ["Nd", 0.4353, 0.859, 0.9389], ["Nd", 0.1177, 0.8765, 0.8163], ["O", 0.3392, 0.6685, 0.6094], ["O", 0.689, 0.3257, 0.6077], ["Nd", 0.1173, 0.9109, 0.9353], ["O", 0.1758, 0.8875, 0.6081], ["O", 0.1509, 0.9894, 0.6738], ["O", 0.9874, 0.4888, 0.8635], ["Nd", 0.303, 0.4726, 0.9341], ["Nd", 0.9343, 0.2295, 0.6291], ["Nd", 0.6949, 0.6803, 0.9355], ["O", 0.1452, 0.2216, 0.7592], ["Nd", 0.3868, 0.7416, 0.6953], ["Ca", 0.0239, 0.7904, 0.702], ["Nd", 0.7317, 0.0979, 0.6887], ["O", 0.9807, 0.2765, 0.8169], ["O", 0.2039, 0.6031, 0.6627], ["O", 0.8958, 0.821, 0.9071], ["Nd", 0.9599, 0.2809, 0.7616], ["O", 0.7958, 0.4032, 0.7839], ["O", 0.9723, 0.9468, 0.7209], ["O", 0.4893, 0.4622, 0.9101], ["O", 0.6528, 0.3939, 0.844], ["O", 0.4797, 0.2103, 0.8882], ["Ca", 0.8308, 0.4884, 0.6354], ["O", 0.2623, 0.8434, 0.9096], ["O", 0.7716, 0.4353, 0.9091], ["O", 0.1943, 0.7111, 0.8083], ["Nd", 0.9058, 0.4547, 0.9444], ["O", 0.8511, 0.2233, 0.962], ["O", 0.6845, 0.3409, 0.9639], ["O", 0.9861, 0.5827, 0.7271], ["Nd", 0.2969, 0.4834, 0.6402], ["O", 0.1619, 0.3166, 0.607], ["O", 0.9935, 0.9864, 0.9625], ["O", 0.8188, 0.0477, 0.7728], ["O", 0.7863, 0.7524, 0.7774], ["O", 0.4323, 0.7089, 0.7698], ["Nd", 0.171, 0.0843, 0.6311], ["Nd", 0.1177, 0.1635, 0.7043], ["Nd", 0.4598, 0.3993, 0.8667], ["Ca", 0.3567, 0.0518, 0.6941], ["Ca", 0.2083, 0.6418, 0.8866], ["O", 0.9044, 0.6631, 0.8271], ["O", 0.5785, 0.5878, 0.7325], ["O", 0.5701, 0.0105, 0.8982], ["Nd", 0.362, 0.6505, 0.817], ["O", 0.1589, 0.4796, 0.7794], ["O", 0.0805, 0.4353, 0.9148], ["Nd", 0.349, 0.4647, 0.7555], ["Nd", 0.5852, 0.5102, 0.6919], ["O", 0.9469, 0.2382, 0.7149], ["O", 0.5061, 0.4902, 0.9621], ["Ca", 0.0054, 0.9975, 0.8725], ["O", 0.8631, 0.6559, 0.9607], ["O", 0.3881, 0.2793, 0.6973], ["O", 0.2529, 0.5435, 0.7209], ["Nd", 0.3618, 0.9844, 0.8687], ["Nd", 0.9661, 0.1394, 0.9353], ["Ca", 0.5393, 0.8594, 0.6328], ["Nd", 0.8756, 0.635, 0.8741], ["O", 0.3412, 0.1094, 0.8267], ["O", 0.2685, 0.4313, 0.8491], ["O", 0.3714, 0.2022, 0.6078], ["O", 0.5383, 0.0032, 0.6045], ["O", 0.8505, 0.3187, 0.6622], ["Nd", 0.7091, 0.2358, 0.877], ["Nd", 0.9811, 0.4916, 0.8166], ["O", 0.4991, 0.0124, 0.6673], ["O", 0.3269, 0.6481, 0.9631], ["O", 0.8125, 0.638, 0.6705], ["O", 0.7763, 0.008, 0.6516], ["O", 0.6519, 0.788, 0.6065], ["Nd", 0.5647, 0.2488, 0.8087], ["O", 0.1105, 0.2574, 0.6597], ["O", 0.1251, 0.1794, 0.9009], ["O", 0.6039, 0.897, 0.7129], ["Ca", 0.0356, 0.4568, 0.6955], ["O", 0.3808, 0.7825, 0.8569], ["Nd", 0.5085, 0.2923, 0.9343], ["O", 0.5045, 0.6344, 0.6644], ["Ca", 0.5219, 0.1508, 0.6292], ["O", 0.9655, 0.0058, 0.608], ["O", 0.0159, 0.0261, 0.8221], ["O", 0.6307, 0.1225, 0.8356], ["Ca", 0.1662, 0.6985, 0.6255], ["O", 0.4342, 0.699, 0.9095], ["Ca", 0.0604, 0.3176, 0.8721], ["Nd", 0.6815, 0.6317, 0.8163], ["O", 0.8478, 0.089, 0.8707], ["O", 0.0055, 0.4854, 0.6097], ["Ca", 0.8539, 0.6061, 0.7594], ["O", 0.1991, 0.8157, 0.9645], ["O", 0.1469, 0.3028, 0.9634], ["O", 0.325, 0.1252, 0.9606], ["O", 0.6141, 0.7996, 0.8259], ["Ca", 0.9921, 0.9708, 0.7656], ["Nd", 0.6558, 0.8238, 0.7522], ["Nd", 0.8061, 0.0491, 0.8213], ["O", 0.8413, 0.6627, 0.6087], ["Ca", 0.1874, 0.2637, 0.8123], ["O", 0.6562, 0.8404, 0.9593], ["Nd", 0.5955, 0.8339, 0.8746], ["Nd", 0.1968, 0.6998, 0.7555], ["O", 0.6644, 0.6437, 0.8657], ["Nd", 0.807, 0.8036, 0.638], ["O", 0.267, 0.8434, 0.7148], ["O", 0.1077, 0.8612, 0.865], ["O", 0.4471, 0.4462, 0.8001], ["O", 0.0702, 0.8103, 0.7694]]}, "structure_after_r2scan": {"lattice_angstrom": [[9.567, 5.524, 0.0], [-9.567, 5.524, 0.0], [0.0, 0.0, 49.227]], "sites_fractional": [["Ga", 1.0, 0.4978, 0.5734], ["Ga", 0.1717, 0.8545, 0.5711], ["Ga", 0.9959, 0.0002, 0.5716], ["Ga", 0.1689, 0.3288, 0.5715], ["Ga", 0.3314, 0.6739, 0.5725], ["Ga", 0.3441, 0.1713, 0.5724], ["Ga", 0.5038, 0.5037, 0.5641], ["Ga", 0.6626, 0.826, 0.5717], ["Ga", 0.5111, 0.0032, 0.5704], ["Ga", 0.6721, 0.34, 0.5703], ["Ga", 0.8446, 0.6687, 0.5725], ["Ga", 0.8297, 0.1656, 0.5611], ["N", 0.1639, 0.6732, 0.5592], ["N", 0.3459, 0.0081, 0.5572], ["N", 0.1701, 0.1637, 0.5581], ["N", 0.3332, 0.5033, 0.5585], ["N", 0.5004, 0.8308, 0.5572], ["N", 0.5036, 0.3371, 0.5564], ["N", 0.6748, 0.6668, 0.557], ["N", 0.8278, 0.9959, 0.5569], ["N", 0.668, 0.1732, 0.5549], ["N", 0.8404, 0.5032, 0.5573], ["N", 0.9995, 0.8389, 0.5569], ["N", 0.0032, 0.3331, 0.5573], ["Ga", 0.1658, 0.6682, 0.519], ["Ga", 0.3348, 0.001, 0.5179], ["Ga", 0.1674, 0.1654, 0.5184], ["Ga", 0.332, 0.5011, 0.5176], ["Ga", 0.4997, 0.8328, 0.5179], ["Ga", 0.4999, 0.3319, 0.5169], ["Ga", 0.6701, 0.6681, 0.5172], ["Ga", 0.8329, 0.9968, 0.5168], ["Ga", 0.6641, 0.1673, 0.5159], ["Ga", 0.8349, 0.5012, 0.5181], ["Ga", 0.9999, 0.8336, 0.5178], ["Ga", 0.0027, 0.3364, 0.517], ["N", 0.0, 0.5, 0.5042], ["N", 0.1667, 0.8333, 0.5042], ["N", 0.0, 0.0, 0.5042], ["N", 0.1667, 0.3333, 0.5042], ["N", 0.3333, 0.6667, 0.5042], ["N", 0.3333, 0.1667, 0.5042], ["N", 0.5, 0.5, 0.5042], ["N", 0.6667, 0.8333, 0.5042], ["N", 0.5, 0.0, 0.5042], ["N", 0.6667, 0.3333, 0.5042], ["N", 0.8333, 0.6667, 0.5042], ["N", 0.8333, 0.1667, 0.5042], ["Ga", 0.0, 0.5, 0.4644], ["Ga", 0.1667, 0.8333, 0.4644], ["Ga", 0.0, 0.0, 0.4644], ["Ga", 0.1667, 0.3333, 0.4644], ["Ga", 0.3333, 0.6667, 0.4644], ["Ga", 0.3333, 0.1667, 0.4644], ["Ga", 0.5, 0.5, 0.4644], ["Ga", 0.6667, 0.8333, 0.4644], ["Ga", 0.5, 0.0, 0.4644], ["Ga", 0.6667, 0.3333, 0.4644], ["Ga", 0.8333, 0.6667, 0.4644], ["Ga", 0.8333, 0.1667, 0.4644], ["N", 0.1667, 0.6667, 0.4514], ["N", 0.3333, 1.0, 0.4514], ["N", 0.1667, 0.1667, 0.4514], ["N", 0.3333, 0.5, 0.4514], ["N", 0.5, 0.8333, 0.4514], ["N", 0.5, 0.3333, 0.4514], ["N", 0.6667, 0.6667, 0.4514], ["N", 0.8333, 1.0, 0.4514], ["N", 0.6667, 0.1667, 0.4514], ["N", 0.8333, 0.5, 0.4514], ["N", 0.0, 0.8333, 0.4514], ["N", 1.0, 0.3333, 0.4514], ["Ga", 0.1667, 0.6667, 0.4117], ["Ga", 0.3333, 1.0, 0.4117], ["Ga", 0.1667, 0.1667, 0.4117], ["Ga", 0.3333, 0.5, 0.4117], ["Ga", 0.5, 0.8333, 0.4117], ["Ga", 0.5, 0.3333, 0.4117], ["Ga", 0.6667, 0.6667, 0.4117], ["Ga", 0.8333, 1.0, 0.4117], ["Ga", 0.6667, 0.1667, 0.4117], ["Ga", 0.8333, 0.5, 0.4117], ["Ga", 0.0, 0.8333, 0.4117], ["Ga", 1.0, 0.3333, 0.4117], ["N", 0.0, 0.5, 0.3987], ["N", 0.1667, 0.8333, 0.3987], ["N", 0.0, 0.0, 0.3987], ["N", 0.1667, 0.3333, 0.3987], ["N", 0.3333, 0.6667, 0.3987], ["N", 0.3333, 0.1667, 0.3987], ["N", 0.5, 0.5, 0.3987], ["N", 0.6667, 0.8333, 0.3987], ["N", 0.5, 0.0, 0.3987], ["N", 0.6667, 0.3333, 0.3987], ["N", 0.8333, 0.6667, 0.3987], ["N", 0.8333, 0.1667, 0.3987], ["Ga", 0.0, 0.5, 0.3589], ["Ga", 0.1667, 0.8333, 0.3589], ["Ga", 0.0, 0.0, 0.3589], ["Ga", 0.1667, 0.3333, 0.3589], ["Ga", 0.3333, 0.6667, 0.3589], ["Ga", 0.3333, 0.1667, 0.3589], ["Ga", 0.5, 0.5, 0.3589], ["Ga", 0.6667, 0.8333, 0.3589], ["Ga", 0.5, 0.0, 0.3589], ["Ga", 0.6667, 0.3333, 0.3589], ["Ga", 0.8333, 0.6667, 0.3589], ["Ga", 0.8333, 0.1667, 0.3589], ["N", 0.1667, 0.6667, 0.3459], ["N", 0.3333, 1.0, 0.3459], ["N", 0.1667, 0.1667, 0.3459], ["N", 0.3333, 0.5, 0.3459], ["N", 0.5, 0.8333, 0.3459], ["N", 0.5, 0.3333, 0.3459], ["N", 0.6667, 0.6667, 0.3459], ["N", 0.8333, 1.0, 0.3459], ["N", 0.6667, 0.1667, 0.3459], ["N", 0.8333, 0.5, 0.3459], ["N", 0.0, 0.8333, 0.3459], ["N", 1.0, 0.3333, 0.3459], ["H", 0.3333, 1.0, 0.3252], ["H", 0.1667, 0.1667, 0.3252], ["H", 0.3333, 0.5, 0.3252], ["H", 0.5, 0.8333, 0.3252], ["H", 0.6667, 0.6667, 0.3252], ["H", 0.6667, 0.1667, 0.3252], ["H", 0.8333, 0.5, 0.3252], ["H", 0.0, 0.8333, 0.3252], ["H", 1.0, 0.3333, 0.3252], ["Ga", 0.0038, 0.4981, 0.0086], ["Ga", 0.1683, 0.8288, 0.9994], ["Ga", 0.0008, 0.0014, 0.9988], ["Ga", 0.1715, 0.3304, 0.0001], ["Ga", 0.3349, 0.6643, 0.9996], ["Ga", 0.331, 0.1592, 0.9966], ["Ga", 0.5006, 0.4973, 0.9985], ["Ga", 0.6701, 0.8352, 0.9961], ["Ga", 0.5007, 0.9991, 0.0079], ["Ga", 0.6609, 0.3299, 0.9991], ["Ga", 0.8381, 0.6672, 0.997], ["Ga", 0.8351, 0.1744, 0.998], ["N", 0.1702, 0.6656, 0.0144], ["N", 0.3321, 0.9963, 0.0136], ["N", 0.1696, 0.163, 0.0128], ["N", 0.3361, 0.4996, 0.0131], ["N", 0.5035, 0.8323, 0.0128], ["N", 0.4959, 0.3283, 0.0125], ["N", 0.6711, 0.6675, 0.0111], ["N", 0.8332, 0.0045, 0.0114], ["N", 0.6679, 0.168, 0.0133], ["N", 0.8338, 0.4982, 0.0123], ["N", 0.0015, 0.8325, 0.012], ["N", 0.004, 0.3311, 0.0142], ["Ga", 0.1694, 0.669, 0.0538], ["Ga", 0.3311, 0.0005, 0.0532], ["Ga", 0.1673, 0.1656, 0.052], ["Ga", 0.334, 0.4994, 0.0523], ["Ga", 0.5013, 0.8311, 0.053], ["Ga", 0.498, 0.3324, 0.0518], ["Ga", 0.6672, 0.6669, 0.0512], ["Ga", 0.833, 0.0001, 0.0513], ["Ga", 0.6691, 0.169, 0.0533], ["Ga", 0.831, 0.5007, 0.0529], ["Ga", 0.9994, 0.8333, 0.0517], ["Ga", 0.0009, 0.3305, 0.0537], ["N", 0.0, 0.5, 0.0658], ["N", 0.1667, 0.8333, 0.0658], ["N", 0.0, 0.0, 0.0658], ["N", 0.1667, 0.3333, 0.0658], ["N", 0.3333, 0.6667, 0.0658], ["N", 0.3333, 0.1667, 0.0658], ["N", 0.5, 0.5, 0.0658], ["N", 0.6667, 0.8333, 0.0658], ["N", 0.5, 0.0, 0.0658], ["N", 0.6667, 0.3333, 0.0658], ["N", 0.8333, 0.6667, 0.0658], ["N", 0.8333, 0.1667, 0.0658], ["Ga", 0.0, 0.5, 0.1055], ["Ga", 0.1667, 0.8333, 0.1055], ["Ga", 0.0, 0.0, 0.1055], ["Ga", 0.1667, 0.3333, 0.1055], ["Ga", 0.3333, 0.6667, 0.1055], ["Ga", 0.3333, 0.1667, 0.1055], ["Ga", 0.5, 0.5, 0.1055], ["Ga", 0.6667, 0.8333, 0.1055], ["Ga", 0.5, 0.0, 0.1055], ["Ga", 0.6667, 0.3333, 0.1055], ["Ga", 0.8333, 0.6667, 0.1055], ["Ga", 0.8333, 0.1667, 0.1055], ["N", 0.1667, 0.6667, 0.1185], ["N", 0.3333, 1.0, 0.1185], ["N", 0.1667, 0.1667, 0.1185], ["N", 0.3333, 0.5, 0.1185], ["N", 0.5, 0.8333, 0.1185], ["N", 0.5, 0.3333, 0.1185], ["N", 0.6667, 0.6667, 0.1185], ["N", 0.8333, 1.0, 0.1185], ["N", 0.6667, 0.1667, 0.1185], ["N", 0.8333, 0.5, 0.1185], ["N", 0.0, 0.8333, 0.1185], ["N", 1.0, 0.3333, 0.1185], ["Ga", 0.1667, 0.6667, 0.1583], ["Ga", 0.3333, 1.0, 0.1583], ["Ga", 0.1667, 0.1667, 0.1583], ["Ga", 0.3333, 0.5, 0.1583], ["Ga", 0.5, 0.8333, 0.1583], ["Ga", 0.5, 0.3333, 0.1583], ["Ga", 0.6667, 0.6667, 0.1583], ["Ga", 0.8333, 1.0, 0.1583], ["Ga", 0.6667, 0.1667, 0.1583], ["Ga", 0.8333, 0.5, 0.1583], ["Ga", 0.0, 0.8333, 0.1583], ["Ga", 1.0, 0.3333, 0.1583], ["N", 0.0, 0.5, 0.1713], ["N", 0.1667, 0.8333, 0.1713], ["N", 0.0, 0.0, 0.1713], ["N", 0.1667, 0.3333, 0.1713], ["N", 0.3333, 0.6667, 0.1713], ["N", 0.3333, 0.1667, 0.1713], ["N", 0.5, 0.5, 0.1713], ["N", 0.6667, 0.8333, 0.1713], ["N", 0.5, 0.0, 0.1713], ["N", 0.6667, 0.3333, 0.1713], ["N", 0.8333, 0.6667, 0.1713], ["N", 0.8333, 0.1667, 0.1713], ["Ga", 0.0, 0.5, 0.211], ["Ga", 0.1667, 0.8333, 0.211], ["Ga", 0.0, 0.0, 0.211], ["Ga", 0.1667, 0.3333, 0.211], ["Ga", 0.3333, 0.6667, 0.211], ["Ga", 0.3333, 0.1667, 0.211], ["Ga", 0.5, 0.5, 0.211], ["Ga", 0.6667, 0.8333, 0.211], ["Ga", 0.5, 0.0, 0.211], ["Ga", 0.6667, 0.3333, 0.211], ["Ga", 0.8333, 0.6667, 0.211], ["Ga", 0.8333, 0.1667, 0.211], ["N", 0.1667, 0.6667, 0.224], ["N", 0.3333, 1.0, 0.224], ["N", 0.1667, 0.1667, 0.224], ["N", 0.3333, 0.5, 0.224], ["N", 0.5, 0.8333, 0.224], ["N", 0.5, 0.3333, 0.224], ["N", 0.6667, 0.6667, 0.224], ["N", 0.8333, 1.0, 0.224], ["N", 0.6667, 0.1667, 0.224], ["N", 0.8333, 0.5, 0.224], ["N", 0.0, 0.8333, 0.224], ["N", 1.0, 0.3333, 0.224], ["H", 0.3333, 1.0, 0.2448], ["H", 0.1667, 0.1667, 0.2448], ["H", 0.3333, 0.5, 0.2448], ["H", 0.5, 0.8333, 0.2448], ["H", 0.6667, 0.6667, 0.2448], ["H", 0.6667, 0.1667, 0.2448], ["H", 0.8333, 0.5, 0.2448], ["H", 0.0, 0.8333, 0.2448], ["H", 1.0, 0.3333, 0.2448], ["Nd", 0.3857, 0.8654, 0.934], ["Nd", 0.0788, 0.8723, 0.8125], ["O", 0.3192, 0.6847, 0.6096], ["O", 0.6798, 0.3414, 0.6063], ["Nd", 0.0583, 0.8703, 0.9357], ["O", 0.1777, 0.9115, 0.6065], ["O", 0.1186, 0.9885, 0.6713], ["O", 0.9475, 0.4886, 0.8638], ["Nd", 0.2973, 0.5018, 0.934], ["Nd", 0.9023, 0.2054, 0.629], ["Nd", 0.6722, 0.6718, 0.9333], ["O", 0.1098, 0.2335, 0.752], ["Nd", 0.3484, 0.7481, 0.6949], ["Ca", 0.0045, 0.8065, 0.707], ["Nd", 0.7048, 0.0787, 0.6875], ["O", 0.9471, 0.273, 0.8263], ["O", 0.1494, 0.6145, 0.6635], ["O", 0.8682, 0.7868, 0.9057], ["Nd", 0.9141, 0.278, 0.758], ["O", 0.7673, 0.3732, 0.7829], ["O", 0.9381, 0.959, 0.7182], ["O", 0.4638, 0.4739, 0.9102], ["O", 0.6062, 0.3864, 0.8425], ["O", 0.4351, 0.2129, 0.8864], ["Ca", 0.8149, 0.4828, 0.6364], ["O", 0.2057, 0.8297, 0.9071], ["O", 0.7285, 0.4245, 0.908], ["O", 0.1406, 0.6973, 0.8041], ["Nd", 0.873, 0.4469, 0.9412], ["O", 0.8518, 0.2385, 0.963], ["O", 0.6616, 0.3344, 0.9626], ["O", 0.947, 0.582, 0.7288], ["Nd", 0.2348, 0.4926, 0.6401], ["O", 0.157, 0.3095, 0.6081], ["O", 0.998, 0.0039, 0.9618], ["O", 0.7779, 0.0504, 0.7709], ["O", 0.739, 0.7453, 0.7744], ["O", 0.3774, 0.7116, 0.7689], ["Nd", 0.171, 0.1075, 0.6307], ["Nd", 0.085, 0.1713, 0.7029], ["Nd", 0.4294, 0.4131, 0.8664], ["Ca", 0.328, 0.0538, 0.6909], ["Ca", 0.1759, 0.6328, 0.883], ["O", 0.8554, 0.6473, 0.8209], ["O", 0.5129, 0.5933, 0.7294], ["O", 0.5198, 0.0123, 0.8961], ["Nd", 0.3205, 0.6519, 0.815], ["O", 0.1106, 0.4539, 0.7834], ["O", 0.0583, 0.4235, 0.9169], ["Nd", 0.3026, 0.4725, 0.7538], ["Nd", 0.5284, 0.5168, 0.6885], ["O", 0.9039, 0.2419, 0.7128], ["O", 0.4956, 0.4889, 0.9616], ["Ca", 0.9521, 0.9737, 0.8722], ["O", 0.856, 0.6588, 0.9592], ["O", 0.3518, 0.2811, 0.692], ["O", 0.2008, 0.5534, 0.7218], ["Nd", 0.309, 0.9764, 0.8668], ["Nd", 0.9849, 0.1731, 0.9369], ["Ca", 0.5243, 0.8465, 0.6329], ["Nd", 0.8404, 0.6273, 0.8685], ["O", 0.31, 0.0714, 0.823], ["O", 0.2409, 0.4511, 0.8514], ["O", 0.3764, 0.2009, 0.6089], ["O", 0.578, 0.0231, 0.6048], ["O", 0.7872, 0.2799, 0.6575], ["Nd", 0.6518, 0.2344, 0.8751], ["Nd", 0.9453, 0.4787, 0.8157], ["O", 0.4691, 0.9913, 0.6667], ["O", 0.3385, 0.6737, 0.9633], ["O", 0.7491, 0.6165, 0.6665], ["O", 0.7629, 0.9895, 0.6522], ["O", 0.6445, 0.7738, 0.6072], ["Nd", 0.5366, 0.2327, 0.8084], ["O", 0.0724, 0.2663, 0.66], ["O", 0.0756, 0.1643, 0.8965], ["O", 0.5634, 0.8952, 0.7138], ["Ca", 0.9969, 0.4645, 0.6966], ["O", 0.3368, 0.7888, 0.8536], ["Nd", 0.486, 0.299, 0.9327], ["O", 0.4385, 0.6307, 0.664], ["Ca", 0.5392, 0.1598, 0.6308], ["O", 0.9615, 0.0105, 0.6083], ["O", 0.9851, 0.0294, 0.814], ["O", 0.611, 0.1235, 0.8339], ["Ca", 0.1308, 0.7137, 0.6251], ["O", 0.3911, 0.7035, 0.9068], ["Ca", 0.0241, 0.3126, 0.8707], ["Nd", 0.6341, 0.6338, 0.814], ["O", 0.781, 0.0249, 0.8675], ["O", 0.0037, 0.4757, 0.6107], ["Ca", 0.8275, 0.6076, 0.7634], ["O", 0.1779, 0.8063, 0.9635], ["O", 0.1642, 0.3205, 0.9635], ["O", 0.3329, 0.1233, 0.9605], ["O", 0.5727, 0.8022, 0.8223], ["Ca", 0.9489, 0.9763, 0.7635], ["Nd", 0.6016, 0.8188, 0.7532], ["Nd", 0.7756, 0.0461, 0.8194], ["O", 0.8775, 0.6773, 0.6093], ["Ca", 0.1429, 0.283, 0.8099], ["O", 0.6638, 0.834, 0.9593], ["Nd", 0.5525, 0.8347, 0.8707], ["Nd", 0.1603, 0.7037, 0.7543], ["O", 0.6252, 0.6448, 0.8635], ["Nd", 0.8113, 0.8067, 0.6374], ["O", 0.2352, 0.855, 0.7155], ["O", 0.0593, 0.8485, 0.8599], ["O", 0.4009, 0.4728, 0.7998], ["O", 0.0351, 0.8222, 0.7651]]}, "definitions": "The barrier for holes is the channel's valence edge less the insulator's, and that for electrons is the insulator's conduction edge less the channel's. By our own rule, the glass's valence edge passes over one filled level for every 20 anions, which in oxides usually puts it 0.2 to 0.7 eV under the highest, and with nitrogen can put it further. Its conduction edge passes over up to as many empty levels that are spread over fewer than ten atoms.", "run_times": ["r²SCAN and HSE06 on the channel's crystal in our DFT code (4 atoms): 11 s on 16 vCPUs (Intel Xeon).", "melt, quench and vibrations of the glass with PET-MAD, 6 runs (94 atoms): 1,432 to 1,549 s each on 4 vCPUs (AMD EPYC).", "r²SCAN relaxation of the glass in our DFT code, 6 runs (94 atoms): 232 to 906 s each on 16 vCPUs (AMD EPYC, Intel Xeon).", "levels of the glass in our DFT code, once with HSE06 and twice with dielectric-dependent PBE0, 6 runs (94 atoms): 239 to 654 s each on 16 vCPUs (AMD EPYC, Intel Xeon).", "melt and quench of the insulator on the channel with PET-MAD, 10 runs (278 atoms): 855 to 1,534 s each on 16 vCPUs (AMD EPYC, Intel Xeon).", "r²SCAN relaxation of the stack in our DFT code, 10 runs (368 atoms): 511 to 2,092 s each on 16 vCPUs (AMD EPYC, Intel Xeon)."]}